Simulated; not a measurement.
{"formula": "Ag4Se", "space_group": "I4/m", "property": "plasma frequency and Fermi velocity", "method": {"name": "r²SCAN", "program": "The DFT code and BoltzTraP2 26.3.1", "known_error": "In our tests on 28 metals, its plasma frequencies missed the measured ones by 13% in the median and were mostly too high, most of all in the magnets Fe and FeSn, at 1.7 and 2.6 times the measured."}, "notes": ["BoltzTraP2 interpolated the bands from 2547 irreducible k-points. The sums over the Fermi surface are at 300 K, without spin–orbit coupling. The plasma frequency is Drude's, unscreened. All electrons are taken to have one mean free path λ, which isn't calculated. Correlations that make electrons heavier are left out."], "structure": {"cell": {"a": 6.741, "c": 4.032}, "sites": [["Ag", "8h", 0.1935, 0.4051, 0], ["Se", "2a", 0, 0, 0]], "relaxed_in": "r²SCAN", "starting_structure": "a calculated one from the Alexandria database"}, "values": {"plasma_frequency_eV": 3.3, "rms_fermi_velocity_1e5_m_per_s": 7.92, "resistivity_times_mean_free_path_1e-16_ohm_m2": 36.7, "lowest_plasma_frequency_eV": 2.7, "highest_plasma_frequency_eV": 3.56, "resistivity_times_mean_free_path_along_best_axis_1e-16_ohm_m2": 31.4, "resistivity_times_mean_free_path_along_worst_axis_1e-16_ohm_m2": 55.2}, "ground_state": {"method": "r²SCAN", "program": "dft", "energy_above_hull_meV_per_atom": 77, "magnetic_order": "none"}, "notes_on_the_results": {"notes": ["The plasma frequency is 3.56 eV in the ab plane and 2.70 along c, with a root mean square of 3.30. On their own k-mesh, these sums have 0.12 states per eV and atom at the Fermi level.", "The resistivity times λ is 31.4 × 10⁻¹⁶ Ω m² in the ab plane and 55.2 along c, with a harmonic mean of 36.7."]}, "run_times": {"this_property": ["r²SCAN single point with band energies, 5 runs (5 atoms, 500 k-points): from 9 s (bands at 112 k-points) to 37 s (bands at 320 k-points) on 4 vCPUs (Intel Xeon), summing to 2.0 min.", "r²SCAN single point with band energies, 3 runs (5 atoms, 500 k-points): from 5 s (bands at 791 k-points) to 7 s (bands at 1,274 k-points) on 16 vCPUs (AMD EPYC), summing to 18 s.", "BoltzTraP2, band interpolation and Boltzmann transport, 4 runs (5 atoms, 2 bands): from 9 s (112 irreducible k-points) to 44 s (2,547 irreducible k-points) on 4 vCPUs (Intel Xeon), summing to 75 s.", "Together these used 18 vCPU-minutes."]}}